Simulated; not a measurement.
{"formula": "MgCu2", "space_group": "Fd-3m", "property": "relaxed structure and ground state", "method": {"name": "OFR2", "program": "VASP 6.6.1", "in_general": "The crystal is relaxed with density functional theory in VASP, a plane-wave PAW code, using OFR2, a meta-GGA functional that takes the density's Laplacian in place of the orbitals' kinetic energy, with spin. DFT starts from a learned potential's guess (PET-MAD or PET-OMat) where that lies near the starting structure, and from the starting structure too where the guess goes far. A few collinear magnetic orders are tried wherever a moment survives, and the relaxation keeps the starting symmetry unless such an order lowers it. All this is at 0 K, for perfectly ordered crystals, without zero-point energy, spin–orbit coupling, a Hubbard U or long-range dispersion forces. VASP gives the energies, forces and stresses, and our own optimiser moves the atoms and the cell, with the stress corrected for the finite cutoff. In our tests 14 of 17 magnets with up to four atoms gave a result, for 4 to 38 core-hours each, and most larger ones hadn't after three hours on 16 CPUs. Its stress missed its energy's slope by enough to move the volumes of elemental H, Mn and Fe by 4 to 5%, and its forces on Zr were noisy by up to 0.08 eV/Å. Two elements that it doesn't take here converged in it to energies that seem too low by over 0.1 eV per atom, and a compound could do the same.", "caveats": ["In our tests this functional took one or more elements, which it isn't run on, to energies that seem too low by over 0.1 eV per atom. A compound could do the same."]}, "values": {"volume_Å3_per_atom": 13.8, "density_g_per_cm3": 6.07, "formation_energy_eV_per_atom": -0.123, "band_gap_eV": 0.0, "magnetic_order": "none"}, "structure": {"origin_choice": 2, "cell": {"a": 6.918}, "sites": [["Mg", "8a", 0.125, 0.125, 0.125], ["Cu", "16d", 0.5, 0.5, 0.5]], "relaxed_in": "OFR2", "starting_structure": "a measured one from the Crystallography Open Database", "before_relaxation": {"space_group": "Fd-3m", "origin_choice": 2, "cell": {"a": 7.021}, "sites": [["Mg", "8a", 0.125, 0.125, 0.125], ["Cu", "16d", 0.5, 0.5, 0.5]]}}, "measured": ["Measured at an unlisted temperature: a = 7.021 Å (Zeitschrift für Metallkunde 43, 396, 1952; COD 1524810). The relaxed volume is 4.3% smaller."], "notes_on_the_results": {"notes": ["Relaxed MgCu₂: space group Fd-3m, 6 atoms in the primitive cell, 13.80 Å³ per atom, 6.07 g/cm³", "Neighbours: Mg has 12 Cu at 2.87 Å and 4 Mg at 3.00 Å. Cu has 6 Cu at 2.45 Å and 6 Mg at 2.87 Å [icosahedron].", "Formation energy: −0.123 eV per atom, from hcp Mg (space group P6_3/mmc) and fcc Cu (space group Fm-3m).", "Magnetism: no moments. No lower state came from starting with parallel spins.", "Band gap (OFR2): none, so it is a metal. The density of states at the Fermi level, averaged over about 0.1 eV, is 0.39 per eV per atom."]}, "run_times": {"this_calculation": ["VASP, OFR2 single point, 4 runs (6 atoms): from 68 s (7×7×7 k-mesh, light settings) to 3.0 min (7×7×7 k-mesh, spin-polarised, light settings) on 4 vCPUs (AMD EPYC), summing to 7.5 min.", "The learned potential PET-OMat, finite-difference Hessian to precondition DFT's relaxation, 2 runs (6 atoms): 8 s each on 4 vCPUs.", "VASP, OFR2 relaxation (6 atoms, 6×6×6 k-mesh, 3 steps): 3.0 min on 4 vCPUs (AMD EPYC).", "VASP, OFR2 relaxation (6 atoms, 8×8×8 k-mesh, 3 steps): 1.9 min on 16 vCPUs (AMD EPYC).", "VASP, OFR2 single point with band energies (6 atoms, 8×8×8 k-mesh, bands at 68 k-points): 2.7 min on 4 vCPUs (AMD EPYC).", "Together these used 84 vCPU-minutes."]}}